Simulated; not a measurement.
{"formula": "CaSeO4", "space_group": "I4_1/a", "property": "point defect", "of": {"defect": "interstitial H"}, "method": {"name": "HSE06 supercell at one k-point, with the atoms held where r²SCAN left them after a search in PBEsol, and corrected for its size", "program": "VASP 6.6.1, with our DFT code for the band gap and the permittivities, and pydefect 0.10.1 for the correction"}, "notes": ["Charges from +1 to −1 were calculated, in a supercell of 60 atoms whose images lie 9.9 Å apart. There, at one mean-value k-point, away from Γ, VASP relaxed ten defect structures with PBEsol, and then, with r²SCAN, the best at each charge that the defect held. A relaxation stops, often at its first step in the second functional, once it is predicted to gain under 4 meV more in the first or 8 meV in the second, and that gain is counted. One that runs out of steps may have up to 50 meV left. The size correction (after Kumagai and Oba) uses a static permittivity of 8.7 to 10.1 by axis.", "Only its likeliest places were calculated, so a lower one may have been missed. Only the nearest neighbours are listed, so longer bonds may be left out.", "The remaining notes are on the crystal's structure and ground state.", "The gap in r²SCAN is typically 20 to 30% too narrow, by our tests."], "caution": "Some of these results are doubtful; see the notes after them.", "values": {"host_band_gap_eV": 5.78, "stable_charges": [1, -1], "further_charges_may_be_stable": true, "transition_levels": [{"charges": "+1/-1", "above_valence_band_eV": 3.42, "below_conduction_band_eV": 2.36}]}, "structure": {"origin_choice": 2, "cell": {"a": 5.055, "c": 11.631}, "sites": [["Ca", "4a", 0, 0.25, 0.125], ["Se", "4b", 0, 0.25, 0.625], ["O", "16f", 0.1319, 0.009, 0.7014]], "relaxed_in": "r²SCAN", "starting_structure": "a calculated one from the Materials Project"}, "ground_state": {"method": "r²SCAN", "program": "our DFT code", "energy_above_hull_meV_per_atom": 0, "magnetic_order": "none"}, "notes_on_the_results": {"notes": ["VASP then ran HSE06 on four of the defect's structures and on the perfect cell, with the atoms held. Those are the states that were stable in r²SCAN or might become so, and the hybrid hasn't tested any other charge. The valence-band top is the perfect cell's highest level, moved by r²SCAN's step from its k-point to the true top, and the gap of 5.8 eV is HSE06's by our DFT code.", "As the Fermi level rises through the gap, the defect's charge goes from +1 to −1. (+1/−1) lies 3.42 eV above the valence-band top and 2.36 eV below the conduction-band bottom. It takes more than one electron at once, but there the charge 0 lies 0.05 eV higher, so near that a negative U isn't shown.", "Counting from the valence-band top, the study from r²SCAN's energies, in the same gap, has (+1/0) at 3.24 eV; (0/−1) at 3.40 eV.", "At a charge of +1, it has 1 O at 1.05 Å. At a charge of −1, it has 1 O at 0.97 Å, and one O atom has moved 0.8 Å towards it.", "In r²SCAN the lowest state at a charge of −1 came from the proton's own structure, and lies 2.34 eV below the best from the other starting structures. From +1 to that state the H stays bonded to O, and one Se–O bond lengthens from 1.78 to 2.42 Å.", "HSE06 often makes so wide a gap too narrow, by a few tenths of an eV or, in the widest, by over 2 eV, so levels may lie further from one edge or both than is given, and one just inside the true gap may be missed.", "Another form of this crystal is 1 meV per atom lower, so this one may be unstable to a distortion that this supercell can't hold."], "on_the_method": {"known_error": "This sort of defect wasn't checked systematically, but donors' levels deeper than 0.1 eV were 0.3 eV from measured ones on average, and anion vacancies' 0.5 eV."}}, "run_times": {"this_property": ["Our DFT code, r²SCAN single point (12 atoms, 75 k-points): 6 s on 4 vCPUs (AMD EPYC).", "Our DFT code, HSE06 single point with band energies (12 atoms, 32 k-points, bands at 1 k-point): 21 s on 16 vCPUs (AMD EPYC).", "Our DFT code, r²SCAN single point with band energies (12 atoms, 128 k-points, bands at 4 k-points): 9 s on 4 vCPUs (AMD EPYC).", "Our DFT code, r²SCAN DFPT Γ-point phonons, permittivity and Born charges with their ground state (12 atoms, 75 k-points, further k-points of its own for the field's response): 24 s on 16 vCPUs (Intel Xeon).", "pydefect, finite-size charge corrections, 14 runs: 2 to 3 s each on 4 vCPUs (Intel Xeon), summing to 30 s.", "Its runs, timed or not, include those on the perfect crystal, and the semilocal search for the defect's structures."]}}